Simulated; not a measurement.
{"formula": "YRh5SnP2", "space_group": "P4/mmm", "property": "electric field gradients and quadrupole couplings", "method": {"name": "r²SCAN", "program": "dft", "known_error": "In our tests on 74 crystals, 83 quadrupole couplings of various elements lay typically 10% from the measured ones, and within 25% four times in five, though small ones can be far off."}, "notes": ["The gradients are for atoms at rest. Vzz is the tensor's principal value of largest size. A site's number counts its element's sites in the structure's order.", "Spin–orbit coupling is left out, which can move the gradients at and beside Sn. In our tests it moved some heavy elements' by next to nothing, and Bi's in Bi₂Se₃ by over half."], "caution": "Some of these results are doubtful; see the notes after them.", "structure": {"cell": {"a": 4.017, "c": 8.589}, "sites": [["Y", "1a", 0, 0, 0], ["Rh", "1d", 0.5, 0.5, 0.5], ["Rh", "4i", 0, 0.5, 0.2655], ["Sn", "1b", 0, 0, 0.5], ["P", "2h", 0.5, 0.5, 0.1378]], "relaxed_in": "r²SCAN", "starting_structure": "a calculated one from the Alexandria database"}, "values": {"sites": {"Y": {"Vzz_1e21_V_per_m2": -8.65, "asymmetry": 0.0}, "Rh1": {"Vzz_1e21_V_per_m2": -7.47, "asymmetry": 0.0}, "Rh2": {"Vzz_1e21_V_per_m2": -2.3, "asymmetry": 0.7}, "Sn": {"Vzz_1e21_V_per_m2": 0.52, "asymmetry": 0.0}, "P": {"Vzz_1e21_V_per_m2": 5.01, "asymmetry": 0.0, "Vzz_axis": "along c (towards a neighbouring P)"}}}, "ground_state": {"method": "r²SCAN", "program": "dft", "energy_above_hull_meV_per_atom": 0, "magnetic_order": "none"}, "notes_on_the_results": {"notes": ["By Löwdin's projections, P's p orbital along the axis of Vzz holds 1.08 electrons, and the two across it 1.24 each on average. These counts move charge from anions to cations, so they compare only between sites with like neighbours, and to about 0.03 electron. In our tests an imbalance of under 0.2 electron followed the gradient poorly.", "At Y, Rh1, Rh2 and Sn, a coarser mesh of k-points may change the gradient by up to a quarter, or by 0.04 × 10²¹ V/m² where it is small."]}, "run_times": {"this_property": ["r²SCAN single point with electric field gradients (9 atoms, 2,800 k-points): 19 s on 16 vCPUs (AMD EPYC).", "r²SCAN single point with electric field gradients (9 atoms, 1,280 k-points): 12 s on 4 vCPUs (AMD EPYC).", "r²SCAN single point (9 atoms, 576 k-points): 24 s on 4 vCPUs (AMD EPYC).", "Together these used 7.5 vCPU-minutes."]}}